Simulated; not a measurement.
{"formula": "TaNb14V", "space_group": "P4/mmm", "property": "Bader charges", "method": {"name": "r²SCAN, with Bader's analysis of the density", "program": "our DFT code", "known_error": "In our tests on over 100 crystals, our DFT code's and VASP's mean charges of an element differed by 0.01 e in the median, and by about 0.3 e at most, in perchlorates, where our DFT code's match a calculation with all the electrons."}, "notes": ["Sites are numbered by element in the order of the structure's list, and are given only where an element's atoms differ by 0.05 e or more.", "A Bader charge is not an oxidation state: in a salt it's usually smaller, and in an alloy it also counts how the atoms share the space.", "Our own script averages the atoms' charges, and gives any maximum of the density on a bond between two like atoms of a non-metal or metalloid to those atoms.", "Electrons between the atoms, as in an electride, count as an atom's unless the density has a maximum there.", "The values leave out spin–orbit coupling.", "The remaining notes are on the crystal's structure and ground state.", "r²SCAN can give a metal moments that are too large, or that the real one lacks, and can choose the wrong order."], "structure": {"cell": {"a": 6.588, "c": 6.58}, "sites": [["Ta", "1a", 0, 0, 0], ["Nb", "1b", 0, 0, 0.5], ["Nb", "1d", 0.5, 0.5, 0.5], ["Nb", "2e", 0, 0.5, 0.5], ["Nb", "2f", 0, 0.5, 0], ["Nb", "8r", 0.2513, 0.2513, 0.2492], ["V", "1c", 0.5, 0.5, 0]], "relaxed_in": "r²SCAN", "starting_structure": "a calculated one from the Alexandria database"}, "values": {"mean_charges_e": {"Ta": -0.2, "Nb": 0.0, "V": 0.2}, "charges_of_unlike_sites_e": {"Nb1": 0.02, "Nb2": -0.07, "Nb3": 0.01, "Nb4": -0.01, "Nb5": 0.01}, "mean_basin_volumes_Å3": {"Ta": 19.2, "Nb": 18.0, "V": 14.4}}, "ground_state": {"method": "r²SCAN", "program": "our DFT code", "energy_above_hull_meV_per_atom": 19, "magnetic_order": "antiferromagnetic"}, "run_times": {"this_property": ["Our DFT code, r²SCAN single point with Bader charges (32 atoms, 7×7×7 k-mesh, spin-polarised): 4.3 min on 16 vCPUs (Intel Xeon)."]}}